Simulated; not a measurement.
{"formula": "LiLaIn2Br6", "space_group": "P2_1/c", "property": "orbital make-up of the electronic states", "method": {"name": "r²SCAN+rVV10, with Löwdin's projections of the states", "program": "our DFT code", "known_error": "In our tests on 61 crystals, our DFT code and VASP agreed within 0.05 eV on a centre and 1 point on a share nine times in ten, but another choice of orbitals often changes a share by 10 to 60% of itself, and typically moves a centre by 0.1 eV, or by 0.3 for an early metal's d and 0.7 for a metal's p."}, "notes": ["Our DFT code projects the states on free atoms' orbitals, made orthogonal by Löwdin's method, and our own script averages over energy, so counts and shares are approximate.", "A shell's centre is the mean energy of the middle 80% of its filled states, over all its element's atoms, and its marks are the means around their 10% and 90% points. Its count includes its share of the bonds, so a formally empty shell has one too.", "Energies are from the valence-band top, and states are counted down to −12 eV, or −17 for La 5d, In 5s, In 5p and Br 4p. A shell may have gaps between its marks, so its centre is a mean and needn't be a level. Weight in a distant band can pull a mark far out, and the centre too.", "The shares of the highest filled and the lowest empty state are means over any states that are degenerate with them. Those within 0.3 eV can differ, since a flatter band nearby can outweigh that state.", "The rest of the states lies in shells that aren't named, such as most elements' outer s, or in no orbital, as between the atoms. Most metals' empty p shells aren't projected on, so their neighbours' counts and shares take in part of that weight.", "The d shell of La is wide enough to take in part of the neighbours' states, so its weight in the filled states can be too high.", "The f shell of La is empty in the free atom, so its count is mixed in from other states, and its weight in the filled states depends much on the projection.", "r²SCAN puts the empty f levels of La too low, so their share of the lowest empty states can be too high.", "These states are calculated without spin–orbit coupling, which would split Br 4p and In 5p.", "The remaining notes are on the crystal's structure and ground state.", "The gap of a halide in r²SCAN+rVV10 is typically 25 to 35% too narrow, by our tests."], "values": {"filled_shells": {"La 5d": {"electrons_per_atom": 1.6, "centre_eV": null, "lower_mark_eV": null, "upper_mark_eV": -1.6}, "La 4f": {"electrons_per_atom": 0.2, "centre_eV": -1.83, "lower_mark_eV": -2.8, "upper_mark_eV": -1.0}, "In 5s": {"electrons_per_atom": 1.9, "centre_eV": -2.12, "lower_mark_eV": -4.3, "upper_mark_eV": -0.1}, "In 5p": {"electrons_per_atom": 0.8, "centre_eV": null, "lower_mark_eV": null, "upper_mark_eV": -1.8}, "Br 4p": {"electrons_per_atom": 5.4, "centre_eV": -2.24, "lower_mark_eV": -3.5, "upper_mark_eV": -1.2}}, "shares_within_0.3_eV_of_the_valence_band_top_percent": {"Br 4p": 48, "In 5s": 47, "La 5d": 2, "In 5p": 1, "the rest": 1}, "shares_within_0.3_eV_of_the_conduction_band_bottom_percent": {"La 4f": 91, "In 5p": 4, "Br 4p": 2, "La 5d": 2, "the rest": 1}, "shares_of_the_highest_filled_state_percent": {"Br 4p": 49, "In 5s": 48, "La 5d": 1, "the rest": 1}, "shares_of_the_lowest_empty_state_percent": {"La 4f": 66, "In 5p": 26, "La 5d": 2, "Br 4p": 2, "the rest": 4}}, "structure": {"cell": {"a": 7.39, "b": 7.94, "c": 13.055, "beta": 124.04}, "sites": [["Li", "2a", 0, 0, 0], ["La", "2d", 0.5, 0, 0.5], ["In", "4e", 0.2188, 0.0842, 0.7457], ["Br", "4e", 0.1242, 0.1965, 0.4528], ["Br", "4e", 0.2604, 0.6835, 0.4504], ["Br", "4e", 0.3465, 0.018, 0.2391]], "relaxed_in": "r²SCAN+rVV10", "starting_structure": "a calculated one from the Alexandria database"}, "ground_state": {"method": "r²SCAN+rVV10", "program": "our DFT code", "energy_above_hull_meV_per_atom": 55, "magnetic_order": "none"}, "notes_on_the_results": {"notes": ["Part of La 5d lies far down, among the s bands, which pull its lower mark down to −13.7 eV, and can pull its centre too, which comes out at −3.87 eV, so neither is given as a value.", "Part of In 5p lies far down, among the s bands, which pull its lower mark down to −14.5 eV, and can pull its centre too, which comes out at −4.24 eV, so neither is given as a value."]}, "run_times": {"this_property": ["Our DFT code, r²SCAN+rVV10 single point with density of states (20 atoms, 48 k-points, 280-point k-mesh for the density of states): 71 s on 16 vCPUs (Intel Xeon)."]}}